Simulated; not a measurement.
{"reaction": "[Cu(C₄H₄O₄)(H₂O)₅] + e⁻ ⇌ [Cu(C₄H₄O₄)(H₂O)₂]⁻ + 3 H₂O", "what": "Reduction of Cu(II) with 1 × succinate, at a net charge of 0, to Cu(I), with no proton", "ligand": {"name": "succinate", "as_a_neutral_molecule": "C₄H₆O₄", "SMILES_without_its_movable_protons,_and_with_its_donors_numbered": "[O-:1]C(=[O:2])CCC([O-:3])=[O:4]"}, "about": "An equilibrium in water at 25 °C and infinite dilution, of the sort that decides what wet etches, cleans and polishes dissolve and keep in solution. A complex here has one central atom, and is given in its lowest form found, with whatever number of bound waters that has. Ions and ligands are crossed to fill series, so many of these species would really precipitate, polymerise or react further, or form too slowly to be seen, and none of that is considered.", "series": ["Reduction of M(II) with 1 × succinate, at a net charge of 0, to M(I), with no proton", "Reduction of Cu(II) with 1 × L, at a net charge of 0, to Cu(I), with no proton", "Reduction of Cu(II) with n × succinate, at a net charge of +2 − 2n, to Cu(I), with no proton", "Reduction of Cu(II) with 1 × succinate, at a net charge of q, to Cu(I), with no proton"], "method": {"solvent": "There are two models of the water, both inside a continuum. The fuller one gives each solute 12 explicit outer waters, beyond any that are bound to its centre. The other has no outer waters. The continuum has no hydrogen bonds, and hydrates small or highly charged ions too weakly, so without outer waters a reaction that neutralises charge is often too favourable by many powers of ten.", "structures": "The learned potential OrbMol-v2, with a cheap continuum and corrections from DFT, searched the number of bound waters, the donors, the protons' places, the shape and the conformation. The lowest forms were then relaxed in B3LYP-D4 by PySCF, in C-PCM water with SMD's radii, with def2-SVP on H to F, def2-TZVP on heavier atoms (less the main groups' f functions), and diffuse functions on N, chalcogens and halogens. They were ranked by their free energy in ωB97M-V, the main method, less 8 kJ/mol for each bound water, which is our estimate of its gain from outer waters. The lowest was given outer waters, as were any close second and any likely form with one or two more bound waters, which may last only among outer ones. The lowest of those was then taken, by that method and the potential's vibrations, or by DFT's own where those were in doubt. It's used in every method. The model with no outer waters uses the form from which that cluster was begun, which needn't be its own lowest. Except under its clusters, a species is described below as it is with no outer waters.", "outer_waters": "The learned potential searched about 250 arrangements of the outer waters on that form, and B3LYP-D4 relaxed the whole of the likeliest cluster in which the solute keeps its protons and ligands. Its vibrations are from one-sided differences of DFT's forces, less the potential's estimate of their anharmonic error. A solute X has the chemical potential of X(H₂O)₁₂, less that of (H₂O)₁₂ at a twelfth of the liquid's concentration. One minimum so stands for the liquid's many arrangements. Bound waters may come off as it relaxes, which leaves more than 12 outer ones, and those further ones are subtracted at water's own chemical potential. The solute's conformation isn't searched again among the waters, so it may keep an inner hydrogen bond that they would really open. A free ligand, or an ion with only water's ligands, usually has the mean of two or three independent searches. Any CCSD(T) value with outer waters is ωB97M-V's, plus what CCSD(T) changes in the reaction without them, in which each proton is for this counted as H₃O⁺ less H₂O. There is none if a species has another form among the waters.", "free_energies": "All methods share the terms for nuclear motion: a rigid rotor with B3LYP-D4's unscaled harmonic vibrations, from differences of its forces, with Grimme's free-rotor entropy for modes under about 100 cm⁻¹. Small imaginary wavenumbers, which waters' nearly free turns often give, count as real. The terms include the spin's multiplicity and the symmetry number, which for a complex and its clusters is that of its donors on the nearest ideal polyhedron, halved if it's chiral and its ligand isn't. A linear complex has the whole molecule's, if that is larger. Other forms, conformers and orbital degeneracy aren't counted. Solutes are at 1 mol/L, and water is the pure liquid.", "energies": "Final energies are single points by PySCF, in the def2-TZVPD basis with density fitting, in SMD's continuum of water at 25 °C, with SMD18's radii for Br and I and at least 2 Å for each metal. Elements past Kr have def2's scalar-relativistic core potentials, and there is no other relativity, no spin–orbit coupling and no counterpoise correction. The second continuum is C-PCM, with 1.2 times the van der Waals radii (1.32 Å for H, and at least 2.4 Å for metals) and no surface tensions. The values in a vacuum are on the same structures. There most ions with two or more negative charges don't bind their last electrons, which only the basis holds in. Open shells are unrestricted. Several fillings of the centre's open shell were tried where its levels lie close.", "water": "With outer waters, a water molecule's chemical potential is the step from (H₂O)₁₂ to (H₂O)₁₃, by the means of about 16 searches of each. Without them, it's that of one molecule in the continuum, at 55.34 mol/L.", "protons": "With outer waters, the proton's chemical potential is calculated, as the step from (H₂O)₁₂ to H⁺(H₂O)₁₂. Without them it isn't calculated: its hydration free energy is −1112.5 kJ/mol, which Tissandier and colleagues derived from measurements (as given by Kelly, Cramer and Truhlar, J. Phys. Chem. B 111, 408).", "electrons": "The electron is at the standard hydrogen electrode, with H₂ gas at 1 bar calculated in the same method.", "properties": "Charges, spins and Wiberg's bond orders are of ωB97M-V's orbitals in SMD, in intrinsic atomic orbitals that are built on the free atoms' Hartree–Fock orbitals. The frontier levels are that calculation's too, where the lowest empty one is often a diffuse state, and the dipole is about the centre of mass.", "tests": "Of 464 species that were searched again with twice the starts, 13 came out over 14 kJ/mol lower with outer waters, which is 2.5 powers of ten in a constant, and 13 as much higher. The largest fall was 25 kJ/mol. Of 925 searches of outer waters on ions that had several, 1 ended over 25 kJ/mol above their middle one, or the lower of two. Such a stray is left out, but wouldn't be noticed in a complex with a ligand, which nearly always has only one. In 189 reactions with no outer waters, ωB97M-V/def2-QZVPPD was 2.9 kJ/mol from the main method on average (4.2% of their free energies' mean size). In 189 reactions with no outer waters, ωB97M-V by Psi4 was 0.9 kJ/mol from the main method on average (1.3% of their free energies' mean size).", "runs": "The runs below include those on rival forms, whose warnings needn't apply to the forms that are used."}, "results": [{"model": "with 12 outer waters", "equation": "[Cu(C₄H₄O₄)(H₂O)₅] + e⁻ ⇌ [Cu(C₄H₄O₄)(H₂O)₂]⁻ + 3 H₂O", "known_error": "Against 76 potentials that were measured, or follow from measured constants, ωB97M-V's values with 12 outer waters were 0.20 V off on average (34% of their mean size), with a mean error of +0.12. The other methods' average misses were: PBE0-D3(BJ) 0.19, r²SCAN-D4 0.31, CCSD(T) 0.08 (on 12). Between like-charged cases that differ only in the ion or the ligand, the 104 changes were off by 35% of their measured mean size, and 96% of the 83 of 0.2 V or more had the right sign. Within one oxidation state, the 46 changes were off by 14% of their measured mean size, and 100% of the 35 of 0.2 V or more had the right sign. The check of ωB97M-V, whose marks were 0.3 V, 50% and 85%, was passed. For the 5 with this case's charges, the mean error was +0.05, with a standard deviation of 0.33. For the 12 with this ion, the mean error was −0.09, with a standard deviation of 0.09. Too few have this ligand to give an error for those.", "scatter": "Independent searches of one solute's outer waters scatter by about 6 kJ/mol, which here is a standard deviation of about 0.08 in the value.", "standard potential against the hydrogen electrode, in V": {"ωB97M-V": 0.05, "PBE0-D3(BJ)": 0.15, "r²SCAN-D4": -0.09}, "agreement": "The 3 methods differ in sign, and span 0.24. They share the structures and the model of the water, whose errors aren't in that spread."}, {"model": "with no outer waters", "equation": "[Cu(C₄H₄O₄)(H₂O)₅] + e⁻ ⇌ [Cu(C₄H₄O₄)(H₂O)]⁻ + 4 H₂O", "known_error": "Against 76 potentials that were measured, or follow from measured constants, ωB97M-V's values with no outer waters were 0.47 V off on average (83% of their mean size), with a mean error of +0.43. The other methods' average misses were: PBE0-D3(BJ) 0.36, r²SCAN-D4 0.27, LC-ωPBE-D3(BJ) 0.44, CCSD(T) 0.29 (on 12). Between like-charged cases that differ only in the ion or the ligand, the 104 changes were off by 29% of their measured mean size, and 99% of the 83 of 0.2 V or more had the right sign. Within one oxidation state, the 46 changes were off by 18% of their measured mean size, and 100% of the 35 of 0.2 V or more had the right sign. The check of ωB97M-V, whose marks were 0.3 V, 50% and 85%, was missed. For the 5 with this case's charges, the mean error was +0.32, with a standard deviation of 0.23. For the 12 with this ion, the mean error was +0.38, with a standard deviation of 0.18. Too few have this ligand to give an error for those.", "standard potential against the hydrogen electrode, in V": {"ωB97M-V": 0.39, "PBE0-D3(BJ)": 0.18, "r²SCAN-D4": -0.1, "LC-ωPBE-D3(BJ)": 0.54}, "agreement": "The 4 methods differ in sign, and span 0.64, or 164% of ωB97M-V's value. They share the structures and the model of the water, whose errors aren't in that spread.", "in_another_continuum": {"ωB97M-V in C-PCM": 0.26}}], "free_energy's_parts_kJ_per_mol, with H₂ as the reductant": {"ωB97M-V energy in a vacuum": 1476.5, "ωB97M-V SMD solvation": -254.2, "the protons' cited hydration": -1112.5, "B3LYP-D4 nuclear motion, with spin and symmetry": -147.1, "total with no outer waters": -37.3, "ωB97M-V change to the model with outer waters": 32.9, "total with 12 outer waters": -4.5}, "species": [{"species": "[Cu(C₄H₄O₄)(H₂O)₅]", "spin": "doublet", "spins_tried": ["doublet"], "ωB97M-V_⟨S²⟩": 0.752, "coordination_number": 6, "shape": "octahedral", "opposite_each_other": ["H₂O and H₂O", "H₂O and H₂O", "H₂O and carboxyl O of C₄H₄O₄"], "bonds_to_the_centre": [{"donor": "carboxyl O of C₄H₄O₄", "B3LYP-D4_lengths_Å": [1.958], "ωB97M-V_bond_orders": [0.24]}, {"donor": "H₂O", "B3LYP-D4_lengths_Å": [2.035, 2.039, 2.048, 2.358, 2.369], "ωB97M-V_bond_orders": [0.18, 0.16, 0.17, 0.07, 0.06]}], "ωB97M-V_charges_e": {"Cu": 1.44, "C₄H₄O₄": -1.56, "H₂O, on average": 0.02}, "ωB97M-V_spin_on_the_centre": 0.79, "most_positive_proton": {"on": "O", "ωB97M-V_charge_e": 0.439, "B3LYP-D4_bond_length_Å": 0.972}, "ωB97M-V_levels_eV": {"highest filled": -9.843, "lowest empty": -0.616}, "ωB97M-V_dipole_D": 17.38, "ωB97M-V_SMD_solvation_energy_kJ_per_mol": -208.0, "B3LYP-D4_zero_point_energy_kJ_per_mol": 538.8, "symmetry_number": 4, "searched": {"relaxations by the learned potential": 220, "constitutions ranked by DFT": 32, "forms that DFT began to relax": 9}, "other_forms": [{"form": "[Cu(C₄H₄O₄)(H₂O)₃]", "spin": "doublet", "shape": "square pyramidal", "donors": {"carboxyl O of C₄H₄O₄": 2, "H₂O": 3}, "free_energy_above_it_with_no_outer_waters_kJ_per_mol": {"ωB97M-V": 0.7, "PBE0-D3(BJ)": 1.3, "r²SCAN-D4": 5.6, "LC-ωPBE-D3(BJ)": -8.0}}, {"form": "[Cu(C₄H₄O₄)(H₂O)₂]", "spin": "doublet", "shape": "square planar", "donors": {"carboxyl O of C₄H₄O₄": 2, "H₂O": 2}, "free_energy_above_it_with_no_outer_waters_kJ_per_mol": {"ωB97M-V": -1.7, "PBE0-D3(BJ)": -7.1, "r²SCAN-D4": -1.9, "LC-ωPBE-D3(BJ)": -19.5}}], "B3LYP-D4_harmonic_wavenumbers_cm⁻¹": "26i 36 56 59 72 92 96 101 104 125 130 142 154 162 166 187 198 219 233 242 263 274 285 314 360 360 370 387 391 427 451 454 494 544 589 614 625 633 642 688 718 746 867 879 899 972 1005 1033 1050 1175 1215 1308 1336 1387 1417 1433 1440 1535 1554 1572 1580 1600 1602 1602 2996 3051 3059 3110 3125 3150 3349 3741 3766 3780 3790 3814 3820 3844", "B3LYP-D4_atoms_Å": "Cu 0.000 0.000 0.000; O -3.564 1.023 -1.349; C -3.025 2.112 -0.996; O -2.142 2.713 -1.682; C -3.445 2.715 0.345; C -3.564 1.658 1.448; C -2.380 0.707 1.496; O -1.304 1.121 0.936; O -2.494 -0.415 2.046; H -4.423 3.206 0.209; H -2.725 3.497 0.623; H -4.470 1.045 1.330; H -3.645 2.144 2.435; O -1.655 -0.926 -1.401; O 1.454 -1.059 -0.960; O 1.745 0.993 1.258; O 0.214 1.461 -1.419; O -0.272 -1.554 1.286; H -0.647 1.952 -1.551; H -1.126 -1.262 1.735; H 1.321 -2.020 -0.901; H -2.048 -1.704 -0.979; H 2.485 0.396 1.449; H 1.429 1.279 2.129; H -2.390 -0.263 -1.446; H 0.853 2.131 -1.125; H 1.492 -0.860 -1.911; H 0.407 -1.573 1.980", "forms_compared_with_outer_waters": {"about": "Each is from its own search, and as DFT left it. Their free energies are by ωB97M-V and the learned potential's vibrations, and are unsure by about 10 kJ/mol. ", "forms": [{"form": "[Cu(C₄H₄O₄)(H₂O)₅]", "spin": "doublet", "shape": "octahedral", "donors": {"carboxyl O of C₄H₄O₄": 1, "H₂O": 5}, "free_energy_kJ_per_mol": 0}, {"form": "[Cu(C₄H₄O₄)(H₂O)₂]", "spin": "doublet", "shape": "square planar", "donors": {"carboxyl O of C₄H₄O₄": 2, "H₂O": 2}, "free_energy_kJ_per_mol": 28}]}, "its_clusters_with_outer_waters": [{"hydrogen_bonds_given_to_the_outer_waters": 7, "hydrogen_bonds_taken_from_them": 6, "ωB97M-V_charge_on_them_e": 0.09, "B3LYP-D4_bonds_to_the_centre_Å": {"carboxyl O of C₄H₄O₄": [2.014], "H₂O": [2.008, 2.031, 2.034, 2.379, 2.414]}, "ωB97M-V_chemical_potential_less_that_with_no_outer_waters_kJ_per_mol": -29.8}], "the_first_cluster's_B3LYP-D4_atoms_Å": "Cu 0.000 0.000 0.000; O -3.733 1.054 -1.283; C -3.139 2.139 -1.059; O -2.284 2.642 -1.865; C -3.439 2.875 0.242; C -3.480 1.938 1.451; C -2.283 1.010 1.566; O -1.236 1.313 0.896; O -2.365 -0.010 2.296; H -4.427 3.353 0.130; H -2.709 3.678 0.391; H -4.377 1.302 1.442; H -3.531 2.526 2.383; O -1.800 -0.851 -1.301; O 1.239 -1.306 -0.945; O 1.888 0.884 1.218; O 0.221 1.369 -1.483; O -0.328 -1.418 1.383; H -0.623 1.858 -1.611; H -1.058 -1.024 1.931; H 0.775 -2.193 -1.049; H -2.150 -1.715 -0.985; H 2.594 0.216 1.121; H 2.176 1.649 0.681; H -2.563 -0.226 -1.312; H 0.900 2.046 -1.234; H 1.474 -1.024 -1.873; H 0.439 -1.609 1.990; O 0.014 -3.636 -1.287; H -0.169 -3.648 -2.258; H -0.870 -3.575 -0.869; O 1.797 -2.078 2.900; H 1.984 -1.432 3.599; H 2.491 -1.922 2.216; O 3.366 -1.469 0.747; H 2.706 -1.535 0.014; H 4.211 -1.789 0.399; O -0.100 3.951 0.961; H -0.536 3.072 0.967; H -0.520 4.424 0.204; O 1.732 -0.681 -3.505; H 2.037 0.234 -3.598; H 0.764 -0.654 -3.731; O -2.142 1.621 -4.390; H -1.602 2.261 -4.878; H -2.202 1.988 -3.468; O -0.439 -3.505 -4.025; H -0.708 -2.564 -4.130; H -1.203 -4.021 -4.322; O -0.948 -0.805 -3.861; H -1.247 -0.858 -2.915; H -1.353 0.035 -4.186; O -3.933 -2.225 1.819; H -3.905 -2.746 2.636; H -3.444 -1.396 2.029; O -2.629 -3.284 -0.318; H -3.295 -3.750 -0.846; H -3.103 -2.972 0.497; O -1.202 5.053 -1.337; H -1.613 4.179 -1.579; H -0.494 5.187 -1.984; O 2.024 3.097 -0.434; H 2.590 3.777 -0.828; H 1.338 3.566 0.115"}, {"species": "[Cu(C₄H₄O₄)(H₂O)]⁻", "spin": "singlet", "coordination_number": 3, "shape": "distorted T-shaped", "opposite_each_other": ["H₂O and carboxyl O of C₄H₄O₄"], "bonds_to_the_centre": [{"donor": "carboxyl O of C₄H₄O₄", "B3LYP-D4_lengths_Å": [1.937, 2.181], "ωB97M-V_bond_orders": [0.21, 0.08]}, {"donor": "H₂O", "B3LYP-D4_lengths_Å": [1.992], "ωB97M-V_bond_orders": [0.16]}], "ωB97M-V_charges_e": {"Cu": 0.73, "C₄H₄O₄": -1.82, "H₂O": 0.09}, "most_positive_proton": {"on": "O", "ωB97M-V_charge_e": 0.439, "B3LYP-D4_bond_length_Å": 0.971}, "ωB97M-V_levels_eV": {"highest filled": -8.164, "lowest empty": 0.679}, "ωB97M-V_dipole_D": 13.88, "ωB97M-V_SMD_solvation_energy_kJ_per_mol": -339.0, "B3LYP-D4_zero_point_energy_kJ_per_mol": 278.6, "symmetry_number": 1, "searched": {"relaxations by the learned potential": 220, "constitutions ranked by DFT": 22, "forms that DFT began to relax": 9}, "other_forms": [{"form": "[Cu(C₄H₅O₄)(OH)]⁻", "spin": "singlet", "shape": "linear", "donors": {"carboxyl O of C₄H₅O₄": 1, "OH": 1}, "the_ligands'_movable_protons_are_on": {"carboxyl O": 1}, "free_energy_above_it_with_no_outer_waters_kJ_per_mol": {"ωB97M-V": 5.3, "PBE0-D3(BJ)": -2.8, "r²SCAN-D4": -6.7, "LC-ωPBE-D3(BJ)": 2.0}}, {"form": "[Cu(C₄H₄O₄)(H₂O)₂]⁻", "spin": "singlet", "shape": "T-shaped", "donors": {"carboxyl O of C₄H₄O₄": 1, "H₂O": 2}, "free_energy_above_it_with_no_outer_waters_kJ_per_mol": {"ωB97M-V": 16.4, "PBE0-D3(BJ)": 14.4, "r²SCAN-D4": 10.6, "LC-ωPBE-D3(BJ)": 20.4}}], "B3LYP-D4_harmonic_wavenumbers_cm⁻¹": "36 44 51 64 77 114 127 179 214 275 292 377 403 478 495 565 574 652 668 776 867 895 975 1007 1062 1165 1218 1316 1331 1394 1408 1427 1454 1558 1576 1588 3040 3058 3097 3116 3750 3822", "B3LYP-D4_atoms_Å": "Cu 0.000 0.000 0.000; O -0.412 2.824 -3.000; C -0.105 2.503 -1.823; O -0.791 1.704 -1.109; C 1.131 3.178 -1.216; C 1.794 2.494 -0.012; C 2.533 1.214 -0.393; O 1.915 0.091 -0.277; O 3.705 1.289 -0.821; H 0.793 4.182 -0.905; H 1.865 3.343 -2.020; H 2.529 3.191 0.417; H 1.041 2.278 0.761; O -1.746 -0.708 0.645; H -2.486 -0.529 0.040; H -1.789 -1.659 0.833", "forms_compared_with_outer_waters": {"about": "Each is from its own search, and as DFT left it. Their free energies are by ωB97M-V and the learned potential's vibrations, and are unsure by about 10 kJ/mol. ", "forms": [{"form": "[Cu(C₄H₄O₄)(H₂O)₂]⁻", "spin": "singlet", "shape": "seesaw", "donors": {"carboxyl O of C₄H₄O₄": 2, "H₂O": 2}, "free_energy_kJ_per_mol": 0}, {"form": "[Cu(C₄H₄O₄)(H₂O)₂]⁻", "spin": "singlet", "shape": "T-shaped", "donors": {"carboxyl O of C₄H₄O₄": 1, "H₂O": 2}, "free_energy_kJ_per_mol": 11}, {"form": "[Cu(C₄H₄O₄)(H₂O)]⁻", "spin": "singlet", "shape": "linear", "donors": {"carboxyl O of C₄H₄O₄": 1, "H₂O": 1}, "free_energy_kJ_per_mol": 18}, {"form": "[Cu(C₄H₅O₄)(OH)]⁻", "spin": "singlet", "shape": "linear", "donors": {"carboxyl O of C₄H₅O₄": 1, "OH": 1}, "the_ligands'_movable_protons_are_on": {"carboxyl O": 1}, "free_energy_kJ_per_mol": 38}]}, "its_clusters_with_outer_waters": [{"its_form_in_this_cluster": {"form": "[Cu(C₄H₄O₄)(H₂O)₂]⁻", "spin": "singlet", "shape": "seesaw", "donors": {"carboxyl O of C₄H₄O₄": 2, "H₂O": 2}}, "hydrogen_bonds_given_to_the_outer_waters": 4, "hydrogen_bonds_taken_from_them": 9, "ωB97M-V_charge_on_them_e": -0.32, "B3LYP-D4_bonds_to_the_centre_Å": {"carboxyl O of C₄H₄O₄": [1.967, 2.517], "H₂O": [1.997, 2.319]}, "ωB97M-V_chemical_potential_less_that_with_no_outer_waters_kJ_per_mol": -40.2}], "the_first_cluster's_B3LYP-D4_atoms_Å": "Cu 0.000 0.000 0.000; O 0.741 2.369 -2.945; C 0.097 2.513 -1.871; O -0.888 1.778 -1.545; C 0.521 3.609 -0.901; C 0.873 3.089 0.508; C 2.020 2.095 0.471; O 1.753 0.876 0.166; O 3.193 2.478 0.694; H -0.322 4.311 -0.803; H 1.370 4.161 -1.325; H 1.159 3.943 1.137; H -0.006 2.602 0.956; O -1.664 -0.875 0.673; H -2.309 -0.255 1.107; H -2.127 -1.276 -0.102; O 0.302 -1.648 -1.604; H -0.614 -1.950 -1.766; H 0.583 -1.154 -2.411; O 3.398 3.156 -3.190; H 2.448 2.930 -3.065; H 3.648 3.659 -2.386; O -2.364 0.260 -3.273; H -1.762 0.813 -2.713; H -1.796 -0.113 -3.985; O -2.830 2.826 0.001; H -2.098 2.445 -0.555; H -3.562 2.975 -0.615; O -0.723 -0.970 -5.197; H 0.123 -0.816 -4.720; H -0.879 -1.924 -5.127; O 3.468 -0.293 -1.815; H 2.897 0.184 -1.175; H 3.361 -1.230 -1.538; O -3.300 0.908 1.846; H -4.235 0.655 1.829; H -3.213 1.642 1.181; O 1.394 -0.149 -3.656; H 1.085 0.768 -3.444; H 2.244 -0.237 -3.165; O 4.121 4.567 -0.825; H 3.809 3.880 -0.190; H 5.084 4.588 -0.716; O 2.686 -2.768 -0.660; H 1.780 -2.493 -0.923; H 2.855 -2.296 0.187; O 3.227 -1.082 1.546; H 2.622 -0.411 1.161; H 4.100 -0.712 1.306; O 5.239 0.633 0.328; H 4.941 0.241 -0.515; H 4.543 1.312 0.501; O -2.494 -1.905 -1.696; H -3.200 -2.522 -1.934; H -2.571 -1.123 -2.312"}], "run_times": ["a search by a learned potential (OrbMol-v2, with a cheap continuum), with single points and forces by B3LYP-D4 in C-PCM water in PySCF, 2 runs (22 to 28 atoms): 392 to 1,092 s each on 16 vCPUs (AMD EPYC).", "relaxation of the likeliest forms by B3LYP-D4 in C-PCM water, in PySCF (28 atoms): 1,073 s on 16 vCPUs (AMD EPYC).", "a search by a learned potential (OrbMol-v2, with a cheap continuum), with single points by B3LYP-D4 in C-PCM water in PySCF (3 atoms): 18 s on 8 vCPUs (AMD EPYC).", "relaxation of the likeliest forms by B3LYP-D4 in C-PCM water, in PySCF (3 atoms): 17 s on 4 vCPUs (AMD EPYC).", "vibrations by B3LYP-D4 in C-PCM water, in PySCF, 2 runs (2 to 3 atoms): 5 to 7 s each on 4 vCPUs (AMD EPYC).", "def2-TZVPD single points in PySCF, in four functionals in SMD water, and in ωB97M-V also in C-PCM and a vacuum, 8 runs (2 to 22 atoms): 5 to 1,034 s each on 4 vCPUs (AMD EPYC).", "def2-TZVPD single points in PySCF, in four functionals in SMD water, and in ωB97M-V also in C-PCM and a vacuum, 2 runs (25 to 28 atoms): 878 to 1,259 s each on 8 vCPUs (AMD EPYC, Intel Xeon).", "vibrations by B3LYP-D4 in C-PCM water, in PySCF (28 atoms): 721 s on 32 vCPUs (AMD EPYC).", "vibrations by B3LYP-D4 in C-PCM water, in PySCF, 5 runs (16 to 22 atoms): 177 to 996 s each on 16 vCPUs (AMD EPYC).", "a search of outer waters by a learned potential (OrbMol-v2, with a cheap continuum), 6 runs (52 to 64 atoms): 1,017 to 1,610 s each on 32 vCPUs (AMD EPYC, Intel Xeon).", "relaxation with outer waters by B3LYP-D4 in C-PCM water, in PySCF (64 atoms): 1,482 s on 32 vCPUs (Intel Xeon).", "def2-TZVPD single points in PySCF, in three functionals in SMD water, 6 runs (52 to 64 atoms): 637 to 1,747 s each on 32 vCPUs (AMD EPYC, Intel Xeon).", "relaxation with outer waters by B3LYP-D4 in C-PCM water, in PySCF, 5 runs (52 to 55 atoms): 649 to 1,306 s each on 16 vCPUs (AMD EPYC, Intel Xeon).", "vibrations with outer waters by B3LYP-D4 in C-PCM water, in PySCF, 8 runs (55 to 64 atoms): 2,513 to 3,451 s each on 32 vCPUs (AMD EPYC, Intel Xeon).", "relaxation of the likeliest forms by B3LYP-D4 in C-PCM water, in PySCF (22 atoms): 672 s on 8 vCPUs (AMD EPYC).", "a search for forms with more bound waters by a learned potential (OrbMol-v2, with a cheap continuum), with single points by B3LYP-D4 in C-PCM water in PySCF (19 atoms): 61 s on 8 vCPUs (Intel Xeon).", "relaxation by B3LYP-D4 in C-PCM water, in PySCF (2 atoms): 17 s on 4 vCPUs (AMD EPYC)."]}